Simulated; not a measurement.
{"formula": "RhPoBr", "space_group": "C2/m", "property": "effective masses", "method": {"name": "r²SCAN+rVV10 without spin–orbit coupling or phonons, as the bare bands' conductivity masses, averaged over each edge's carriers at 300 K", "program": "The DFT code and BoltzTraP2 26.3.1", "known_error": "We have no test on the edges of a gap that may lie between d levels, whose masses depend strongly on the functional."}, "notes": ["The layers lie in the bc plane.", "A carrier's mass is the harmonic mean over directions.", "The distance to the next band is the least at one k-point, among the states within 0.1 eV of the edge.", "Spin–orbit coupling on its heavy atoms can change the masses markedly.", "Coordinates of k are in the reciprocal axes of the conventional cell.", "The remaining notes are on the crystal's structure and ground state.", "Nearly all the compounds of Po from which the hull is built are copies of like elements' compounds, so a missing competing phase is likelier than usual."], "caution": "The crystal's structure or ground state is in some doubt; see the notes after the results.", "values": {"electron_mass_mₑ": 0.38, "electron_masses_by_direction_mₑ": {"along b": 0.3, "at 16° from the normal to the ab plane": 0.37, "at 16° from a": 0.57}, "electron_mass_within_layers_mₑ": 0.36, "electron_density_of_states_mass_mₑ": 1.0, "effective_density_of_conduction_states_at_300_K_per_cm3": 2.6e+19, "conduction_bottom_at": "near k = (0.38, 0.26, 0.3)", "distance_to_the_next_conduction_band_eV": 0.37, "hole_mass_mₑ": 0.99, "hole_masses_by_direction_mₑ": {"at 3° from a": 0.5, "along b": 1.8, "at 3° from the normal to the ab plane": 2.1}, "hole_mass_within_layers_mₑ": 1.4, "hole_density_of_states_mass_mₑ": 1.7, "effective_density_of_valence_states_at_300_K_per_cm3": 5.4e+19, "valence_top_at": "near k = (0.99, 0, −0.44)", "distance_to_the_next_valence_band_eV": 0.32}, "structure": {"cell": {"a": 13.54, "b": 3.808, "c": 6.889, "beta": 119.09}, "sites": [["Rh", "4i", 0.2501, 0, 0.2459], ["Po", "4i", 0.1328, 0, 0.4642], ["Br", "4i", 0.3729, 0, 0.0434]], "relaxed_in": "r²SCAN+rVV10", "starting_structure": "a calculated one, made by putting other elements into a structure from the Materials Project or the Crystallography Open Database, with its cell estimated from like compounds, by learned potentials and a fit to DFT's volumes"}, "ground_state": {"method": "r²SCAN+rVV10", "program": "dft", "energy_above_hull_meV_per_atom": 0, "magnetic_order": "none"}, "notes_on_the_results": {"notes": ["The remaining notes are on the crystal's structure and ground state.", "In our tests on compounds of Rh, Ir, Pd, Pt or Au with oxygen or a halogen, so narrow a gap in r²SCAN+rVV10 was typically 45 to 65% narrower than HSE06's, which may itself be too wide."]}, "run_times": {"this_property": ["r²SCAN+rVV10 single point with band energies, 2 runs (6 atoms, 144 k-points): 23 s (bands at 2 k-points) and 32 s (bands at 95 k-points) on 4 vCPUs (Intel Xeon).", "r²SCAN+rVV10 single point with band energies, 4 runs (6 atoms, 144 k-points): from 10 s (bands at 254 k-points) to 18 s (bands at 320 k-points) on 16 vCPUs (Intel Xeon), summing to 56 s.", "BoltzTraP2, band interpolation and Boltzmann transport (6 atoms, 4 bands, 582 irreducible k-points): 5 s on 4 vCPUs (AMD EPYC).", "Together these used 19 vCPU-minutes."]}}